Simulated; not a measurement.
{"formula": "KLiPuBr5", "space_group": "C2/c", "property": "orbital make-up of the electronic states", "method": {"name": "r²SCAN+U (U = 1 eV on Pu), with Löwdin's projections of the states", "program": "dft", "known_error": "We haven't tested it with a U on an f shell, and without a U another choice of orbitals often changes a share by 10 to 60% of itself, and typically moves a centre by 0.1 eV, or by 0.3 for an early metal's d and 0.7 for a metal's p."}, "notes": ["The DFT code projects the states on free atoms' orbitals, made orthogonal by Löwdin's method, and our own script averages over energy, so counts and shares are approximate.", "A shell's centre is the mean energy of the middle 80% of its filled states, over all its element's atoms, and its marks are the means around their 10% and 90% points. Its count includes its share of the bonds, so a formally empty shell has one too.", "Energies are from the valence-band top, and states are counted down to −12 eV, or −17 for K 3p, Pu 6d and Br 4p. A shell may have gaps between its marks, so its centre is a mean and needn't be a level. Weight in a distant band can pull a mark far out, and the centre too.", "The U lowers the filled states of the shell that it acts on and raises the empty ones, so these figures depend on its size.", "In reality the 5f states of Pu are much changed by spin–orbit coupling and by correlation, which are left out, so their figures are only a rough guide.", "The shares of the highest filled and the lowest empty state are means over any states that are degenerate with them. Those within 0.3 eV can differ, since a flatter band nearby can outweigh that state.", "The rest of the states lies in shells that aren't named, such as most elements' outer s, or in no orbital, as between the atoms. Most metals' empty p shells aren't projected on, so their neighbours' counts and shares take in part of that weight.", "The d shell of Pu is wide enough to take in part of the neighbours' states, so its weight in the filled states can be too high.", "These states are calculated without spin–orbit coupling, which would split Br 4p.", "The remaining notes are on the crystal's structure and ground state.", "With spin–orbit coupling a gap in r²SCAN+U is usually too narrow, so it needn't be nearer the real one than the gap without.", "r²SCAN+U can choose the wrong magnetic order, or give one to a crystal that really has none."], "caution": "The crystal's structure or ground state is in some doubt; see the notes after the results.", "values": {"filled_shells": {"K 3p": {"electrons_per_atom": 6.0, "centre_eV": -12.77, "lower_mark_eV": -12.9, "upper_mark_eV": -12.7}, "Pu 6d": {"electrons_per_atom": 1.8, "centre_eV": null, "lower_mark_eV": null, "upper_mark_eV": -1.8}, "Pu 5f": {"electrons_per_atom": 5.2, "centre_eV": -0.58, "lower_mark_eV": -1.9, "upper_mark_eV": 0.0}, "Br 4p": {"electrons_per_atom": 5.5, "centre_eV": -1.92, "lower_mark_eV": -2.9, "upper_mark_eV": -1.2}}, "shares_within_0.3_eV_of_the_valence_band_top_percent": {"Pu 5f": 87, "Br 4p": 12, "the rest": 1}, "shares_within_0.3_eV_of_the_conduction_band_bottom_percent": {"Pu 5f": 92, "Br 4p": 6, "the rest": 1}, "shares_of_the_highest_filled_state_percent": {"Pu 5f": 96, "Br 4p": 4}, "shares_of_the_lowest_empty_state_percent": {"Pu 5f": 94, "Br 4p": 5, "the rest": 1}, "other_spins_edge_below_the_valence_band_top_eV": 0.99, "other_spins_edge_above_the_conduction_band_bottom_eV": 1.7, "top_and_bottom_have_opposite_spins": false}, "structure": {"cell": {"a": 9.257, "b": 12.662, "c": 10.548, "beta": 112.93}, "sites": [["K", "4e", 0, 0.3605, 0.25], ["Li", "4e", 0, 0.6906, 0.25], ["Pu", "4a", 0, 0, 0], ["Br", "4e", 0, 0.0974, 0.25], ["Br", "8f", 0.1261, 0.1996, 0.6228], ["Br", "8f", 0.1837, 0.4314, 0.9386]], "relaxed_in": "r²SCAN+U (U = 1 eV on Pu)", "starting_structure": "a calculated one from the Alexandria database"}, "ground_state": {"method": "r²SCAN+U", "program": "dft", "energy_above_hull_meV_per_atom": 32, "magnetic_order": "ferromagnetic", "kind_of_order_is_decided_in_this_method": false}, "notes_on_the_results": {"notes": ["Part of Pu 6d lies far down, among the s bands, which pull its lower mark down to −14.2 eV, and can pull its centre too, which comes out at −4.55 eV, so neither is given as a value.", "The highest energy at which K 3p holds most of the states is −12.70 eV, and the next band begins 8.90 eV above that.", "The remaining notes are on the crystal's structure and ground state.", "The ground state's moments on plutonium are the spins alone, without the orbital moments that spin–orbit coupling brings. The real moments on plutonium, and their order, may be quite different, or they may vanish.", "The magnetic order is undecided, since the lowest states are too close to rank with confidence.", "The electrons with a U may settle in several states, and this is the lowest that a search found in this cell."]}, "run_times": {"this_property": ["r²SCAN+U single point with density of states (16 atoms, 48 k-points, 384-point k-mesh for the density of states, spin-polarised): 3.7 min on 16 vCPUs (Intel Xeon)."]}}